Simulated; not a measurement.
{"formula": "AgTaS3", "space_group": "Cmcm", "property": "point defect", "of": {"defect": "Ti on Ta's site"}, "method": {"name": "r²SCAN supercell at one k-point, searched from several starting structures in PBEsol, corrected for its size, and set against HSE06's band edges", "program": "VASP 6.6.1, with our DFT code for the band edges and the permittivity, and pydefect 0.10.1 for the correction", "known_error": "Twenty-four acceptors' levels were 0.26 eV from measured ones on average, and mostly too deep; formation energies were 0.5 eV off for Schottky and Frenkel pairs, nearly all in halides, and a like calculation of neutral oxygen vacancies was 0.8 eV off; those tests had no host whose gap r²SCAN closes."}, "notes": ["Charges from +1 to −1 were calculated, in a supercell of 50 atoms whose images lie 10.3 Å apart. There, at one mean-value k-point, away from Γ, VASP relaxed nine defect structures with PBEsol, and then, with r²SCAN, the best at each charge that the defect held. A relaxation stops, often at its first step in the second functional, once it is predicted to gain under 4 meV more in the first or 8 meV in the second, and that gain is counted. One that runs out of steps may have up to 50 meV left. The size correction (after Kumagai and Oba) uses a static permittivity of 12 to 20 by axis, from our DFT code's perturbation theory with r²SCAN. That functional gives this crystal next to no gap, so the permittivity is a rough one, from a coarse k-mesh that avoids the points of high symmetry, and with the response to a field in HSE06.", "Where Ti has a partly filled d or f shell, its levels are less sure, since r²SCAN misplaces such a shell.", "The values leave out spin–orbit coupling.", "The remaining notes are on the crystal's structure and ground state.", "A real form can lie above another if it is made at high pressure or temperature. DFT can also misrank two forms, as r²SCAN puts rutile above anatase, and hcp Co above bcc.", "r²SCAN puts Cu's and Ag's filled d levels too high, so such a compound's gap is typically 0.6 to 1.1 eV too narrow, and can close."], "caution": "Some of these results are doubtful; see the notes after them.", "structure": {"cell": {"a": 3.387, "b": 14.139, "c": 7.781}, "sites": [["Ag", "4a", 0, 0, 0], ["Ta", "4c", 0, 0.2627, 0.25], ["S", "4c", 0, 0.8962, 0.25], ["S", "8f", 0, 0.3266, 0.5707]], "relaxed_in": "r²SCAN", "starting_structure": "a measured one from the Crystallography Open Database"}, "values": {"host_band_gap_eV": 0.39, "stable_charges": [0, -1], "transition_levels": [{"charges": "0/-1", "above_valence_band_eV": 0.02, "below_conduction_band_eV": 0.36, "kind": "shallow acceptor"}], "formation_energy_with_fermi_level_at_valence_band_top_eV": {"0": 0.88, "-1": 0.9}, "formation_energy_with_fermi_level_in_mid_gap_eV": 0.71, "growth_for_these_energies": {"favours_the_defect": "most", "chemical_potentials_from_elements_at_0_K_eV": {"Ti": -4.16, "Ta": -3.23}, "in_equilibrium_with": ["solid TaS₃", "solid AgTa₄S₈ (structure by analogy)", "solid Ag₃TaS₄ (structure by analogy)", "solid Ti₂TaS₆ (structure by analogy)"]}}, "ground_state": {"method": "r²SCAN", "program": "our DFT code", "energy_above_hull_meV_per_atom": 11, "magnetic_order": "none"}, "notes_on_the_results": {"notes": ["Aligned by the mean electrostatic potential, HSE06's valence-band top lies 0.32 eV below r²SCAN's, and its conduction-band bottom 0.07 eV above r²SCAN's, whose gap is 0.00 eV with the supercell's settings. Since its bands meet or nearly do, r²SCAN's edges needn't be the same states as HSE06's, so whatever rests on them is rough. Unless it is said below, a deep level stays put while those edges move, so its depth changes by that edge's shift.", "The level (0/−1) is shallow: no deeper state of its hole was found by a search that began in PBEsol, and a hydrogen-like model with a calculated band mass of 0.42 free-electron masses binds it by roughly 0.024 eV.", "At a charge of −1, it has 8 S at 2.52 to 2.65 Å, where Ta had 8 S at 2.53 to 2.65 Å.", "With the Fermi level at the valence-band top, the formation energy is 1.01 eV at a charge of +1. By these runs that charge is never stable, and in a larger cell the defect may not keep it.", "With so narrow a gap in r²SCAN the bands are far from parabolic, so the band mass is rough, and so is a shallow level's depth. Only the nearest neighbours are listed, so longer bonds may be left out.", "The remaining notes are on the crystal's structure and ground state.", "The crystal lies 11 meV per atom above another structure of this formula, one from our own calculations in space group P-1."]}, "run_times": {"this_property": ["Our DFT code, r²SCAN single point (10 atoms, 60 k-points): 10 s on 4 vCPUs (Intel Xeon).", "Our DFT code, HSE06 single point with band energies, 2 runs (10 atoms, 80 k-points): 31 s (bands at 1 k-point) and 58 s (bands at 6 k-points) on 16 vCPUs (AMD EPYC).", "Our DFT code, HSE06 single point (10 atoms, 80 k-points): 23 s on 16 vCPUs (AMD EPYC).", "Our DFT code, r²SCAN single point with band energies (10 atoms, 108 k-points, bands at 4 k-points): 14 s on 4 vCPUs (Intel Xeon).", "Our DFT code, r²SCAN DFPT permittivity and Born charges with their ground state, stopped by an error (10 atoms, 60 k-points): 3.4 min on 16 vCPUs (Intel Xeon).", "Our DFT code, HSE06 DFPT permittivity and Born charges with their ground state (10 atoms, 60 k-points): 7.6 min on 32 vCPUs (AMD EPYC).", "Our DFT code, r²SCAN DFPT Γ-point phonons with their ground state (10 atoms, 60 k-points): 8.9 min on 16 vCPUs (Intel Xeon).", "pydefect, finite-size charge corrections, 8 runs: 2 s each on 4 vCPUs, summing to 16 s.", "Its runs, timed or not, include those on the perfect crystal, and any on an element, but not those behind its hull of competing phases."]}}